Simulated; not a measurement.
{"material": "amorphous CaZrO₃ on Ge", "family": "amorphous insulators on silicon, germanium and other cubic channels", "design": {"channel": "Ge", "host": "Ca", "guest": "Zr", "share": 0.5, "nitrogen": 0}, "what": "one periodic stack of amorphous CaZrO₃ and Ge(001), with two interfaces", "formula": "Ca25Zr25Ge88O91", "method": "A stack is periodic, with two abrupt interfaces on Ge(001), and has no native oxide, interlayer, hydrogen or fixed charge. The insulator has just enough extra anions to take the electrons of the faces' cut bonds. The insulator was melted and quenched between the faces by the learned potential PET-MAD, with every mass set to 25 u, under restraints that keep the channel whole, its back bonds free of anions, the anions apart and the film unpolarised. Then r²SCAN relaxed it for up to about eight steps at one k-point, with the channel's inner planes held, and lined up the two sides by the potentials at their atoms. The insulator's edges are medians over 6 cells of the glass alone, which PET-MAD quenched and r²SCAN relaxed. They are from PBE0 with 1/ε∞ of exact exchange, in one snapshot of PET-MAD's zero-point and 300 K vibrations. The channel's edges are HSE06's at r²SCAN's lattice, with the valence edge raised as spin–orbit coupling raises r²SCAN's. The code is our DFT code, but for the channel's lattice and spin–orbit shift and the glass's ε∞, which are VASP's.", "check_against_measurements": {"summary": "This method failed its check, against internal photoemission from one group on 12 channels and photoemission from seven groups on silicon. Between channels, a change in the insulator's conduction edge over the channel's valence edge was 0.68 eV off (root mean square), where 0.5 was allowed and predicting no change gives 0.70. A change of insulator was 0.69 eV off for electrons, against 0.64, and 0.87 for holes, against 0.92. Without silica, both were about twice as far off as predicting no change. Against internal photoemission, the conduction edges of insulators other than silica lay 0.5 eV too low on silicon, on average, and 0.5 eV too high on germanium. Barriers for holes were 0.7 eV too high on average, and Al₂O₃'s and HfO₂'s on silicon 0.9 to 2.3 eV too high. Nine of the alloy channels weren't compared, SiGe among them. The channel's gap, which the barrier for electrons subtracts, is unchecked, as are the density, the permittivity and the bonds.", "properties": {}}, "caveats": ["The potential feels no long-range field, and it sets where the ions near the interface end up, and so the interface's dipole. Melting eight pairs again in r²SCAN moved their mean barriers by up to 0.7 eV, and the standard errors leave that out.", "A stack has a gap if r²SCAN gives it over 0.3 eV at its one k-point. The others are averaged in, and the mean is unsound if they are the majority.", "By our own rule, a cell is partly crystallised if its cations' strongest Bragg peak is over half a perfect crystal's. Glassy ones have 0.15 to 0.4 of it, and some lie between.", "The hybrid's gaps of these glasses can miss those of real films by about 2 eV either way. Silica's is 9.9 eV against a measured 8.9 (Afanas'ev and Stesmans, 2000)."], "this_stack": {"electron_barrier_ev": 2.731, "hole_barrier_ev": 2.503, "r2scan_gap_at_one_k_point_ev": 0.754}, "mean_of_all_stacks": {"electron_barrier_ev": 2.58, "hole_barrier_ev": 2.653, "percent_with_a_gap": 100.0}, "partly_crystallised": false, "strongest_bragg_peak_of_the_cations": 0.212, "mean_atom_of_the_channel_faces": {"bonds_to_insulator_anions": 2.062, "bonds_to_insulator_cations": 0.0, "bonds_along_the_face": 0.0, "share_with_under_four_bonds": 0.0}, "largest_force_left_ev_angstrom": 0.173, "quench_ps": 13.8, "structure_from_learned_potential": {"lattice_angstrom": [[11.361, 0.0, 0.0], [0.0, 11.361, 0.0], [0.0, 0.0, 32.532]], "sites_fractional": [["Ge", 0.9804, 0.9698, 0.4353], ["Ge", 0.2559, 0.2646, 0.4477], ["Ge", 0.0174, 0.5211, 0.4316], ["Ge", 0.2379, 0.725, 0.4334], ["Ge", 0.5186, 0.0205, 0.4359], ["Ge", 0.7351, 0.2169, 0.4381], ["Ge", 0.4883, 0.4571, 0.4426], ["Ge", 0.7762, 0.758, 0.4419], ["Ge", 0.1299, 0.3699, 0.3954], ["Ge", 0.3708, 0.1326, 0.3974], ["Ge", 0.1287, 0.8713, 0.3924], ["Ge", 0.3858, 0.609, 0.396], ["Ge", 0.6258, 0.3605, 0.3946], ["Ge", 0.8727, 0.1131, 0.3928], ["Ge", 0.6293, 0.8689, 0.3975], ["Ge", 0.8724, 0.6268, 0.3913], ["Ge", 0.9994, 0.2474, 0.3517], ["Ge", 0.2515, 0.0037, 0.3514], ["Ge", 1.0, 0.7503, 0.3486], ["Ge", 0.252, 0.4964, 0.3505], ["Ge", 0.4957, 0.2478, 0.3498], ["Ge", 0.7457, 0.994, 0.3497], ["Ge", 0.5012, 0.7467, 0.3525], ["Ge", 0.7456, 0.4966, 0.3508], ["Ge", 0.125, 0.125, 0.3056], ["Ge", 0.375, 0.375, 0.3056], ["Ge", 0.125, 0.625, 0.3056], ["Ge", 0.375, 0.875, 0.3056], ["Ge", 0.625, 0.125, 0.3056], ["Ge", 0.875, 0.375, 0.3056], ["Ge", 0.625, 0.625, 0.3056], ["Ge", 0.875, 0.875, 0.3056], ["Ge", 0.0, 0.0, 0.2619], ["Ge", 0.25, 0.25, 0.2619], ["Ge", 0.0, 0.5, 0.2619], ["Ge", 0.25, 0.75, 0.2619], ["Ge", 0.5, 0.0, 0.2619], ["Ge", 0.75, 0.25, 0.2619], ["Ge", 0.5, 0.5, 0.2619], ["Ge", 0.75, 0.75, 0.2619], ["Ge", 0.125, 0.375, 0.2183], ["Ge", 0.375, 0.125, 0.2183], ["Ge", 0.125, 0.875, 0.2183], ["Ge", 0.375, 0.625, 0.2183], ["Ge", 0.625, 0.375, 0.2183], ["Ge", 0.875, 0.125, 0.2183], ["Ge", 0.625, 0.875, 0.2183], ["Ge", 0.875, 0.625, 0.2183], ["Ge", 0.0, 0.25, 0.1746], ["Ge", 0.25, 0.0, 0.1746], ["Ge", 0.0, 0.75, 0.1746], ["Ge", 0.25, 0.5, 0.1746], ["Ge", 0.5, 0.25, 0.1746], ["Ge", 0.75, 0.0, 0.1746], ["Ge", 0.5, 0.75, 0.1746], ["Ge", 0.75, 0.5, 0.1746], ["Ge", 0.125, 0.125, 0.131], ["Ge", 0.375, 0.375, 0.131], ["Ge", 0.125, 0.625, 0.131], ["Ge", 0.375, 0.875, 0.131], ["Ge", 0.625, 0.125, 0.131], ["Ge", 0.875, 0.375, 0.131], ["Ge", 0.625, 0.625, 0.131], ["Ge", 0.875, 0.875, 0.131], ["Ge", 0.9976, 0.0052, 0.0846], ["Ge", 0.2537, 0.2486, 0.0855], ["Ge", 0.9981, 0.5048, 0.0858], ["Ge", 0.2467, 0.7523, 0.0903], ["Ge", 0.5093, 0.9971, 0.0857], ["Ge", 0.7531, 0.2546, 0.0849], ["Ge", 0.5051, 0.4995, 0.0879], ["Ge", 0.7526, 0.7529, 0.0829], ["Ge", 0.1183, 0.3715, 0.0442], ["Ge", 0.3972, 0.1345, 0.0427], ["Ge", 0.1369, 0.8814, 0.0456], ["Ge", 0.3692, 0.6234, 0.0504], ["Ge", 0.6571, 0.414, 0.0421], ["Ge", 0.871, 0.1282, 0.0382], ["Ge", 0.6361, 0.883, 0.0361], ["Ge", 0.8971, 0.6472, 0.0373], ["Ge", 0.9862, 0.2718, 0.9942], ["Ge", 0.2843, 0.9844, 0.005], ["Ge", 0.0491, 0.7571, 0.9913], ["Ge", 0.2334, 0.5151, 0.0061], ["Ge", 0.5415, 0.272, 0.0052], ["Ge", 0.7379, 0.0358, 0.9831], ["Ge", 0.4721, 0.7589, 0.0058], ["Ge", 0.8107, 0.5176, 0.9852], ["Zr", 0.3831, 0.8816, 0.5254], ["O", 0.7354, 0.8212, 0.5627], ["O", 0.4927, 0.9251, 0.7476], ["O", 0.0187, 0.3917, 0.6986], ["O", 0.2552, 0.757, 0.7212], ["O", 0.2446, 0.4118, 0.7352], ["O", 0.5382, 0.0087, 0.8692], ["O", 0.608, 0.5182, 0.899], ["Ca", 0.3993, 0.2843, 0.7614], ["O", 0.1332, 0.6266, 0.88], ["Zr", 0.7038, 0.371, 0.7505], ["Zr", 0.4646, 0.5076, 0.9334], ["O", 0.2633, 0.6866, 0.6126], ["Zr", 0.7247, 0.6488, 0.8804], ["O", 0.9659, 0.9814, 0.5559], ["Zr", 0.8638, 0.8911, 0.6966], ["O", 0.8547, 0.5791, 0.6461], ["O", 0.1528, 0.6339, 0.9814], ["O", 0.1634, 0.567, 0.5402], ["O", 0.7168, 0.4419, 0.8041], ["O", 0.3315, 0.8675, 0.8856], ["O", 0.7257, 0.0067, 0.8184], ["Zr", 0.8026, 0.4492, 0.6074], ["Zr", 0.639, 0.6869, 0.5442], ["O", 0.9022, 0.3942, 0.9745], ["Ca", 0.1509, 0.093, 0.7123], ["O", 0.3693, 0.5541, 0.8869], ["Zr", 0.878, 0.1914, 0.6969], ["O", 0.5032, 0.3288, 0.9538], ["O", 0.7313, 0.29, 0.5743], ["Ca", 0.5417, 0.4531, 0.8368], ["O", 0.7201, 0.0415, 0.5932], ["Ca", 0.3514, 0.5725, 0.5155], ["O", 0.0606, 0.8178, 0.9416], ["O", 0.6472, 0.6742, 0.8256], ["O", 0.3733, 0.8651, 0.9804], ["O", 0.9375, 0.0268, 0.729], ["O", 0.7321, 0.679, 0.4861], ["O", 0.4675, 0.9437, 0.5745], ["O", 0.0062, 0.5759, 0.7609], ["Ca", 0.5143, 0.8616, 0.9178], ["O", 0.3965, 0.1251, 0.8169], ["O", 0.4721, 0.6982, 0.6845], ["O", 0.8204, 0.5783, 0.9356], ["O", 0.4272, 0.5181, 0.5745], ["O", 0.9356, 0.9693, 0.868], ["O", 0.9962, 0.7517, 0.7083], ["O", 0.5521, 0.484, 0.491], ["Zr", 0.6993, 0.1909, 0.6257], ["O", 0.1089, 0.5787, 0.6623], ["Ca", 0.249, 0.7234, 0.9234], ["Ca", 0.5548, 0.3802, 0.5639], ["O", 0.0075, 0.2141, 0.5567], ["O", 0.4422, 0.9742, 0.4796], ["O", 0.0388, 0.0432, 0.4772], ["Ca", 0.987, 0.4962, 0.8919], ["O", 0.8582, 0.2735, 0.7514], ["O", 0.8822, 0.6319, 0.8545], ["Ca", 0.0441, 0.3666, 0.7686], ["O", 0.2015, 0.1201, 0.5881], ["Zr", 0.0928, 0.5728, 0.596], ["Zr", 0.5163, 0.3565, 0.6735], ["Zr", 0.5716, 0.1749, 0.9193], ["O", 0.0101, 0.734, 0.5827], ["O", 0.0552, 0.8422, 0.7978], ["Zr", 0.1956, 0.4092, 0.6771], ["Zr", 0.8963, 0.8654, 0.5951], ["Ca", 0.8107, 0.6165, 0.786], ["O", 0.4838, 0.6736, 0.958], ["O", 0.2117, 0.9239, 0.5345], ["O", 0.2808, 0.7546, 0.4845], ["O", 0.7633, 0.066, 0.6776], ["O", 0.3541, 0.4068, 0.8164], ["Ca", 0.0446, 0.0366, 0.9256], ["Ca", 0.7704, 0.4691, 0.4958], ["Zr", 0.2388, 0.5281, 0.8399], ["Ca", 0.1459, 0.7982, 0.6586], ["O", 0.5189, 0.9602, 0.6603], ["O", 0.6597, 0.1879, 0.9803], ["Ca", 0.6785, 0.6542, 0.6754], ["O", 0.6312, 0.003, 0.9422], ["O", 0.5348, 0.2691, 0.8671], ["Zr", 0.953, 0.5597, 0.6984], ["Ca", 0.095, 0.7558, 0.5173], ["O", 0.5289, 0.4325, 0.7321], ["Ca", 0.015, 0.7826, 0.8643], ["O", 0.7176, 0.1547, 0.8819], ["O", 0.626, 0.4673, 0.6372], ["O", 0.018, 0.1436, 0.6643], ["O", 0.7589, 0.8349, 0.6454], ["O", 0.1946, 0.2277, 0.4959], ["Zr", 0.7679, 0.9846, 0.8848], ["Ca", 0.5858, 0.0883, 0.7157], ["Zr", 0.1145, 0.075, 0.5335], ["O", 0.242, 0.6334, 0.7919], ["Zr", 0.5909, 0.1386, 0.8276], ["O", 0.6767, 0.2701, 0.6899], ["O", 0.2741, 0.9618, 0.6777], ["O", 0.4796, 0.7309, 0.5242], ["O", 0.0545, 0.2367, 0.948], ["Ca", 0.2538, 0.2293, 0.9416], ["O", 0.5278, 0.24, 0.6198], ["O", 0.1998, 0.1234, 0.881], ["O", 0.9586, 0.4687, 0.4772], ["O", 0.3548, 0.3858, 0.463], ["O", 0.8929, 0.8544, 0.4601], ["O", 0.6289, 0.1135, 0.4582], ["Zr", 0.6098, 0.8999, 0.6108], ["Ca", 0.2177, 0.2417, 0.8276], ["Zr", 0.1134, 0.7245, 0.7598], ["O", 0.107, 0.4087, 0.84], ["O", 0.1113, 0.1741, 0.7759], ["O", 0.7044, 0.5278, 0.5588], ["O", 0.2008, 0.0533, 0.9685], ["O", 0.219, 0.2398, 0.6631], ["O", 0.3701, 0.4763, 0.6638], ["O", 0.8542, 0.2904, 0.6394], ["Ca", 0.3684, 0.5734, 0.7349], ["O", 0.7579, 0.7961, 0.7352], ["Ca", 0.8257, 0.1388, 0.5376], ["O", 0.7874, 0.2707, 0.4845], ["Zr", 0.3504, 0.034, 0.8708], ["Zr", 0.4165, 0.616, 0.6237], ["Ca", 0.6347, 0.8476, 0.7885], ["Zr", 0.4051, 0.861, 0.7013], ["Zr", 0.0859, 0.225, 0.6157], ["O", 0.9468, 0.4803, 0.5735], ["O", 0.4076, 0.1122, 0.9243], ["O", 0.9799, 0.9058, 0.6462], ["Ca", 0.9649, 0.0331, 0.7979], ["O", 0.852, 0.0177, 0.9461], ["O", 0.1121, 0.6381, 0.4507], ["O", 0.5992, 0.2215, 0.7729], ["O", 0.7053, 0.8153, 0.8964], ["Ca", 0.3646, 0.104, 0.6359], ["O", 0.5653, 0.7192, 0.6055], ["O", 0.3043, 0.4494, 0.9636], ["O", 0.1398, 0.3961, 0.6097], ["O", 0.4375, 0.2114, 0.6978], ["Ca", 0.0703, 0.3848, 0.5258], ["O", 0.7847, 0.5209, 0.7238]]}, "structure_after_r2scan": {"lattice_angstrom": [[11.361, 0.0, 0.0], [0.0, 11.361, 0.0], [0.0, 0.0, 32.532]], "sites_fractional": [["Ge", 0.9694, 0.9672, 0.4334], ["Ge", 0.2527, 0.2638, 0.4463], ["Ge", 0.0128, 0.5133, 0.4291], ["Ge", 0.2275, 0.7204, 0.4327], ["Ge", 0.5146, 0.0145, 0.4348], ["Ge", 0.7271, 0.2148, 0.4374], ["Ge", 0.4791, 0.4642, 0.4432], ["Ge", 0.7719, 0.7496, 0.4405], ["Ge", 0.1275, 0.3659, 0.3938], ["Ge", 0.37, 0.1302, 0.3971], ["Ge", 0.1246, 0.872, 0.393], ["Ge", 0.3789, 0.6106, 0.3956], ["Ge", 0.6191, 0.3628, 0.3959], ["Ge", 0.8652, 0.1124, 0.3917], ["Ge", 0.6263, 0.8653, 0.3971], ["Ge", 0.8701, 0.6228, 0.39], ["Ge", 0.9964, 0.2444, 0.3504], ["Ge", 0.2496, 0.0019, 0.3508], ["Ge", 0.9989, 0.7494, 0.3483], ["Ge", 0.2499, 0.4941, 0.3496], ["Ge", 0.4943, 0.2475, 0.3496], ["Ge", 0.7418, 0.9913, 0.3485], ["Ge", 0.4985, 0.745, 0.3514], ["Ge", 0.7424, 0.4942, 0.35], ["Ge", 0.125, 0.125, 0.3056], ["Ge", 0.375, 0.375, 0.3056], ["Ge", 0.125, 0.625, 0.3056], ["Ge", 0.375, 0.875, 0.3056], ["Ge", 0.625, 0.125, 0.3056], ["Ge", 0.875, 0.375, 0.3056], ["Ge", 0.625, 0.625, 0.3056], ["Ge", 0.875, 0.875, 0.3056], ["Ge", 0.0, 0.0, 0.2619], ["Ge", 0.25, 0.25, 0.2619], ["Ge", 0.0, 0.5, 0.2619], ["Ge", 0.25, 0.75, 0.2619], ["Ge", 0.5, 0.0, 0.2619], ["Ge", 0.75, 0.25, 0.2619], ["Ge", 0.5, 0.5, 0.2619], ["Ge", 0.75, 0.75, 0.2619], ["Ge", 0.125, 0.375, 0.2183], ["Ge", 0.375, 0.125, 0.2183], ["Ge", 0.125, 0.875, 0.2183], ["Ge", 0.375, 0.625, 0.2183], ["Ge", 0.625, 0.375, 0.2183], ["Ge", 0.875, 0.125, 0.2183], ["Ge", 0.625, 0.875, 0.2183], ["Ge", 0.875, 0.625, 0.2183], ["Ge", 0.0, 0.25, 0.1746], ["Ge", 0.25, 0.0, 0.1746], ["Ge", 0.0, 0.75, 0.1746], ["Ge", 0.25, 0.5, 0.1746], ["Ge", 0.5, 0.25, 0.1746], ["Ge", 0.75, 0.0, 0.1746], ["Ge", 0.5, 0.75, 0.1746], ["Ge", 0.75, 0.5, 0.1746], ["Ge", 0.125, 0.125, 0.131], ["Ge", 0.375, 0.375, 0.131], ["Ge", 0.125, 0.625, 0.131], ["Ge", 0.375, 0.875, 0.131], ["Ge", 0.625, 0.125, 0.131], ["Ge", 0.875, 0.375, 0.131], ["Ge", 0.625, 0.625, 0.131], ["Ge", 0.875, 0.875, 0.131], ["Ge", 0.9951, 0.0062, 0.0848], ["Ge", 0.2527, 0.2484, 0.0857], ["Ge", 0.9971, 0.5041, 0.0863], ["Ge", 0.2457, 0.7516, 0.0905], ["Ge", 0.5073, 0.9976, 0.0853], ["Ge", 0.7519, 0.2548, 0.0851], ["Ge", 0.5045, 0.5003, 0.0879], ["Ge", 0.75, 0.754, 0.0832], ["Ge", 0.1142, 0.3686, 0.0443], ["Ge", 0.3929, 0.1331, 0.0414], ["Ge", 0.1331, 0.8805, 0.046], ["Ge", 0.3646, 0.6192, 0.0501], ["Ge", 0.6515, 0.4094, 0.0415], ["Ge", 0.8647, 0.1262, 0.0372], ["Ge", 0.6314, 0.8803, 0.0349], ["Ge", 0.8931, 0.6449, 0.0384], ["Ge", 0.9777, 0.2725, 0.9944], ["Ge", 0.2774, 0.9832, 0.0044], ["Ge", 0.0459, 0.7526, 0.9925], ["Ge", 0.2281, 0.5111, 0.0064], ["Ge", 0.5387, 0.2688, 0.004], ["Ge", 0.7301, 0.0311, 0.9823], ["Ge", 0.4646, 0.7554, 0.0058], ["Ge", 0.803, 0.5157, 0.9874], ["Zr", 0.3663, 0.8751, 0.5232], ["O", 0.711, 0.8045, 0.5587], ["O", 0.472, 0.9009, 0.7429], ["O", 0.0084, 0.3915, 0.6941], ["O", 0.2369, 0.7395, 0.7171], ["O", 0.2261, 0.3901, 0.7285], ["O", 0.5228, 0.0114, 0.8733], ["O", 0.594, 0.5123, 0.8975], ["Ca", 0.3916, 0.2751, 0.7632], ["O", 0.1193, 0.6191, 0.8792], ["Zr", 0.6868, 0.3542, 0.7442], ["Zr", 0.4535, 0.5031, 0.9331], ["O", 0.2904, 0.7325, 0.6208], ["Zr", 0.7116, 0.6417, 0.8807], ["O", 0.9472, 0.9701, 0.5521], ["Zr", 0.8404, 0.8712, 0.6944], ["O", 0.8544, 0.5505, 0.6371], ["O", 0.1477, 0.6298, 0.9817], ["O", 0.1284, 0.5632, 0.544], ["O", 0.6975, 0.4275, 0.7974], ["O", 0.321, 0.8637, 0.887], ["O", 0.6963, 0.9867, 0.8191], ["Zr", 0.7697, 0.4188, 0.6051], ["Zr", 0.6176, 0.6665, 0.5392], ["O", 0.898, 0.3971, 0.9739], ["Ca", 0.1925, 0.1214, 0.7089], ["O", 0.3535, 0.5469, 0.887], ["Zr", 0.8688, 0.1588, 0.6968], ["O", 0.4992, 0.3273, 0.9535], ["O", 0.7013, 0.2671, 0.5741], ["Ca", 0.5327, 0.4481, 0.8352], ["O", 0.7106, 0.0171, 0.5922], ["Ca", 0.3232, 0.5653, 0.5167], ["O", 0.0504, 0.8107, 0.9425], ["O", 0.6351, 0.6593, 0.825], ["O", 0.3664, 0.8629, 0.9811], ["O", 0.9012, 0.0048, 0.7308], ["O", 0.7256, 0.6675, 0.4839], ["O", 0.4488, 0.9426, 0.5724], ["O", 0.9909, 0.5631, 0.7575], ["Ca", 0.5044, 0.8573, 0.9191], ["O", 0.3847, 0.1172, 0.818], ["O", 0.4649, 0.6772, 0.6848], ["O", 0.7977, 0.5777, 0.9382], ["O", 0.3957, 0.5052, 0.5746], ["O", 0.9234, 0.9601, 0.8656], ["O", 0.9781, 0.7387, 0.7049], ["O", 0.5337, 0.4977, 0.4923], ["Zr", 0.6775, 0.1643, 0.6263], ["O", 0.0916, 0.5773, 0.6533], ["Ca", 0.2367, 0.7163, 0.9223], ["Ca", 0.5242, 0.3659, 0.5635], ["O", 0.9889, 0.2016, 0.5553], ["O", 0.4357, 0.9626, 0.4774], ["O", 0.0143, 0.0497, 0.4751], ["Ca", 0.9771, 0.485, 0.892], ["O", 0.8459, 0.2649, 0.745], ["O", 0.8681, 0.6178, 0.8547], ["Ca", 0.0382, 0.357, 0.7626], ["O", 0.1787, 0.1031, 0.5862], ["Zr", 0.0215, 0.5558, 0.5933], ["Zr", 0.4835, 0.3299, 0.671], ["Zr", 0.5616, 0.1697, 0.918], ["O", 0.9741, 0.7264, 0.5787], ["O", 0.0428, 0.8258, 0.7962], ["Zr", 0.1781, 0.4087, 0.6688], ["Zr", 0.8663, 0.8626, 0.5921], ["Ca", 0.7949, 0.5982, 0.7839], ["O", 0.474, 0.6696, 0.9576], ["O", 0.1936, 0.9164, 0.5304], ["O", 0.2655, 0.7454, 0.4845], ["O", 0.7428, 0.0441, 0.6758], ["O", 0.3412, 0.4011, 0.8151], ["Ca", 0.0338, 0.0309, 0.9249], ["Ca", 0.7782, 0.4591, 0.5004], ["Zr", 0.226, 0.521, 0.8391], ["Ca", 0.127, 0.7981, 0.6551], ["O", 0.5024, 0.9427, 0.6564], ["O", 0.6545, 0.1838, 0.9791], ["Ca", 0.661, 0.6368, 0.6729], ["O", 0.6225, 0.9993, 0.9419], ["O", 0.5277, 0.2651, 0.8657], ["Zr", 0.937, 0.5508, 0.6945], ["Ca", 0.0727, 0.7479, 0.5163], ["O", 0.5103, 0.4126, 0.7285], ["Ca", 0.9997, 0.7718, 0.8627], ["O", 0.7087, 0.147, 0.8792], ["O", 0.6061, 0.4421, 0.6356], ["O", 0.023, 0.135, 0.6705], ["O", 0.7373, 0.814, 0.6435], ["O", 0.1881, 0.2224, 0.4935], ["Zr", 0.7564, 0.9774, 0.8832], ["Ca", 0.5604, 0.0678, 0.7144], ["Zr", 0.0936, 0.0646, 0.5313], ["O", 0.2254, 0.6191, 0.789], ["Zr", 0.5783, 0.1283, 0.827], ["O", 0.6441, 0.2462, 0.6869], ["O", 0.2591, 0.9553, 0.6761], ["O", 0.4567, 0.7225, 0.5261], ["O", 0.0418, 0.2327, 0.9481], ["Ca", 0.2394, 0.2276, 0.943], ["O", 0.5025, 0.2158, 0.6192], ["O", 0.185, 0.1185, 0.8812], ["O", 0.9573, 0.4553, 0.4742], ["O", 0.347, 0.3869, 0.4625], ["O", 0.8887, 0.8466, 0.4582], ["O", 0.6246, 0.1071, 0.4574], ["Zr", 0.5894, 0.8782, 0.6069], ["Ca", 0.2034, 0.2347, 0.8276], ["Zr", 0.0988, 0.7107, 0.7567], ["O", 0.096, 0.4014, 0.8398], ["O", 0.107, 0.165, 0.7736], ["O", 0.6741, 0.5093, 0.559], ["O", 0.1904, 0.0468, 0.9676], ["O", 0.216, 0.2441, 0.6515], ["O", 0.3526, 0.4677, 0.6621], ["O", 0.8359, 0.2565, 0.6376], ["Ca", 0.3524, 0.555, 0.7318], ["O", 0.7387, 0.7706, 0.7326], ["Ca", 0.807, 0.1284, 0.5353], ["O", 0.7776, 0.266, 0.4844], ["Zr", 0.3376, 0.0311, 0.8728], ["Zr", 0.4052, 0.6114, 0.6236], ["Ca", 0.6156, 0.8281, 0.7849], ["Zr", 0.3849, 0.8404, 0.6954], ["Zr", 0.0643, 0.2081, 0.6154], ["O", 0.8996, 0.4552, 0.5618], ["O", 0.3935, 0.1181, 0.9249], ["O", 0.9524, 0.8992, 0.6433], ["Ca", 0.9729, 0.0178, 0.7947], ["O", 0.8429, 0.0131, 0.945], ["O", 0.104, 0.6308, 0.4491], ["O", 0.5872, 0.2044, 0.7709], ["O", 0.691, 0.8092, 0.895], ["Ca", 0.3491, 0.0699, 0.625], ["O", 0.5551, 0.699, 0.6034], ["O", 0.2943, 0.4424, 0.9634], ["O", 0.0899, 0.3832, 0.6066], ["O", 0.4049, 0.1905, 0.7007], ["Ca", 0.0597, 0.3694, 0.525], ["O", 0.7707, 0.507, 0.7177]]}, "definitions": "The barrier for holes is the channel's valence edge less the insulator's, and that for electrons is the insulator's conduction edge less the channel's. By our own rule, the glass's valence edge passes over one filled level for every 20 anions, which in oxides usually puts it 0.2 to 0.7 eV under the highest, and with nitrogen can put it further. Its conduction edge passes over up to as many empty levels that are spread over fewer than ten atoms.", "run_times": ["r²SCAN and HSE06 on the channel's crystal in our DFT code (8 atoms): 44 s on 16 vCPUs (Intel Xeon).", "melt, quench and vibrations of the glass with PET-MAD, 6 runs (105 atoms): 1,659 to 1,747 s each on 4 vCPUs (AMD EPYC).", "r²SCAN relaxation of the glass in our DFT code, 6 runs (105 atoms): 138 to 1,186 s each on 16 vCPUs (AMD EPYC, Intel Xeon).", "levels of the glass in our DFT code, once with HSE06 and twice with dielectric-dependent PBE0, 6 runs (105 atoms): 215 to 471 s each on 16 vCPUs (AMD EPYC, Intel Xeon).", "melt and quench of the insulator on the channel with PET-MAD, 10 runs (229 atoms): 800 to 1,301 s each on 16 vCPUs (AMD EPYC, Intel Xeon).", "r²SCAN relaxation of the stack in our DFT code, 10 runs (229 atoms): 224 to 701 s each on 16 vCPUs (AMD EPYC, Intel Xeon)."]}